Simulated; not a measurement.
{"formula": "Ba2CuNpS5", "space_group": "Cmc2_1", "property": "magnetic ground state among collinear orders", "method": {"name": "r²SCAN+rVV10", "program": "dft", "known_error": "On compounds of Ce, Yb and the actinides in our tests, it told rightly whether a magnet has a net moment or is an antiferromagnet in 29 of 41, and gave moments to 30 of 43 that have no magnetic order."}, "notes": ["The moments are spins alone, and a site's is that within a sphere whose radius is about 0.4 of its atom's shortest bond.", "A label such as S1 counts that element's sites, in the structure's order.", "The values with spin–orbit coupling rest on a further run, with no atom moved and the spins started along c. All the others leave it out. A small change in an actinide's spin doesn't show that the coupling matters little.", "A partly filled 5f shell has several states in r²SCAN, and a calculation can end in one that is up to 0.1 eV per atom above the lowest, with another gap and another ranking of the magnetic orders.", "The moments on neptunium are the spins alone, without the orbital moment, which opposes the spin and is usually as large or larger. The real moments on neptunium, and their order, may be quite different, or they may vanish.", "r²SCAN puts the filled 5f levels of neptunium too high and the empty ones too low, so the real gap may be much wider than r²SCAN's."], "caution": "Some of these results are doubtful; see the notes after them.", "values": {"magnetic_order": "antiferromagnetic", "kind_of_order_is_decided_in_this_method": true, "net_moment_μB_per_formula_unit": 0.0, "site_moments_μB": {"Cu": [0.2, -0.2], "Np": [2.61, -2.61], "S1": [0.18, -0.18], "S2": [0.07, -0.07], "S3": [0.08, -0.08], "S4": [0.11, -0.11], "S5": [0.05, -0.05]}, "with_spin_orbit": {"sizes_of_spin_moments_μB": {"Cu": 0.17, "Np": 2.39, "S": {"from": 0.05, "to": 0.16}}}, "without_it_on_the_same_k_points": {"sizes_of_spin_moments_μB": {"Cu": 0.2, "Np": 2.61, "S": {"from": 0.05, "to": 0.18}}}, "list_of_orders": [{"order": "the ground state's order (spins opposed in none of the Np–Np pairs at 4.09 Å, none at 6.99 Å and all at 8.95 Å)", "energy_meV_per_magnetic_atom": -5.3}, {"order": "spins opposed in none of the Np–Np pairs at 4.09 Å, half at 6.99 Å and all at 8.95 Å", "energy_meV_per_magnetic_atom": -3.0}, {"order": "spins opposed in none of the Np–Np pairs at 4.09 Å, half at 6.99 Å and none at 8.95 Å", "energy_meV_per_magnetic_atom": -2.9}, {"order": "parallel spins", "energy_meV_per_magnetic_atom": 0}, {"order": "spins opposed in all of the Np–Np pairs at 4.09 Å, half at 6.99 Å and half at 8.95 Å", "energy_meV_per_magnetic_atom": 23}]}, "structure": {"cell": {"a": 4.088, "b": 17.427, "c": 12.789}, "sites": [["Ba", "4a", 0, 0.1164, 0], ["Ba", "4a", 0, 0.1202, 0.364], ["Cu", "4a", 0, 0.4365, 0.2702], ["Np", "4a", 0, 0.1936, 0.6751], ["S", "4a", 0, 0.0469, 0.6832], ["S", "4a", 0, 0.3022, 0.0365], ["S", "4a", 0, 0.3065, 0.3164], ["S", "4a", 0, 0.341, 0.681], ["S", "4a", 0, 0.5001, 0.4235]], "relaxed_in": "r²SCAN+rVV10", "starting_structure": "a calculated one from the Alexandria database"}, "ground_state": {"method": "r²SCAN+rVV10", "program": "dft", "energy_above_hull_meV_per_atom": 56}, "notes_on_the_results": {"notes": ["By their coarse meshes of k-points, the list's energies can be several meV off.", "Spins are parallel out to 8.18 Å, and opposed in all of the Np–Np pairs at 8.95 Å and in none at 9.07 Å. The spins form (010) layers 2.0 to 6.7 Å apart, two up and two down.", "This is the lowest state found from eight collinear starts. The list's distances and energies, per Np, are from rougher runs with fewer k-points, on the structure relaxed from parallel spins. With the full k-points, and relaxed only where that promised a gain, this state lies 5.3 meV per Np below parallel spins. Relaxing this order promised next to no gain, so its structure is the one to which the parallel start relaxed. The list leaves out further states, from +21 up.", "The ground state's band edges weren't searched for again with spin–orbit coupling, so its gap with that may be too wide."]}}